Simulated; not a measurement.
{"formula": "Ti2ZnN", "space_group": "P6_3/mmc", "property": "surface energy and work function", "of": {"face": "(1 0 -1 0)", "terminations": ["Ti2Zn, with Ti2Zn at 0.87 Å beneath it as cut", "2 N, with Ti2Zn at 0.87 Å beneath it as cut"]}, "method": {"name": "r²SCAN on a slab", "program": "dft", "known_error": "In our r²SCAN tests, work functions were 0.2 eV too low on average and up to 0.7 (37 faces of 16 crystals), and five elements' mean surface energies within 21% of measurement; compounds' are untested."}, "notes": ["The surface stress is rough: in our test on one face of a metal, it went from 0.8 to 1.9 N/m with the mesh and the thickness.", "The cut breaks 25.0 Ti–Ti (2.84 to 3.00 Å), 15.0 Ti–N (2.07 Å), 10.0 Ti–Zn (2.80 Å) and 10.0 Zn–Zn (3.00 Å) bonds per nm², for the two new faces together.", "The slab's two sides differ, so its energy and stress are their means, and any pair of numbers is in the order of the terminations.", "The slab is bare and stoichiometric. A learned potential (PET-OMat) chose its cut and starting positions, from which r²SCAN relaxed it, with its middle held. A reconstruction may have been missed, and no other thickness was tried."], "caution": "Some of these results are doubtful; see the notes after them.", "structure": {"cell": {"a": 3.005, "c": 13.302}, "sites": [["Ti", "4f", "1/3", "2/3", 0.5846], ["Zn", "2c", "1/3", "2/3", 0.25], ["N", "2a", 0, 0, 0]], "relaxed_in": "r²SCAN", "starting_structure": "a calculated one from the Open Quantum Materials Database", "slab": {"atoms": 32, "thickness_A": 10.4, "surface_cell": {"a": 3.0, "b": 13.3, "gamma": 90.0}}}, "values": {"mean_surface_energy_J_per_m2": 2.31, "work_function_eV": [3.87, 4.73], "mean_tensile_surface_stress_averaged_over_directions_N_per_m": -0.4, "outer_atoms_move_out_from_slab_middle_A": [{"Ti": -0.12, "Zn": -1.02}, {"N": -0.19}]}, "ground_state": {"method": "r²SCAN", "program": "dft", "energy_above_hull_meV_per_atom": 39, "magnetic_order": "none"}, "notes_on_the_results": {"notes": ["Relaxing moves Zn atoms by up to 1.0 Å, so the values are of a face that has rearranged, and may no longer end as it was cut.", "Another cut of this face gives 2.17 J/m².", "The remaining notes are on the crystal's structure and ground state.", "The crystal lies 39 meV per atom above another structure of this formula, one from the Materials Project in space group Cmcm."]}, "run_times": {"this_property": ["The learned potential PET-OMat, first guess at the structure, which DFT may not use (8 atoms): 8 s on 4 vCPUs (AMD EPYC).", "The learned potential PET-OMat, screening and relaxations of candidate slabs, 3 runs (at most 112 atoms): from 66 s (1 face) to 2.8 min (13 faces) on 16 vCPUs, summing to 5.6 min.", "r²SCAN relaxation in a fixed cell (8 atoms, 144 k-points, cell with vacuum, 5 steps): 24 s on 4 vCPUs (AMD EPYC).", "r²SCAN relaxation in a fixed cell, 4 runs (cell with vacuum): from 5.6 min (64 atoms, 18 k-points, 8 steps) to 25 min (80 atoms, 18 k-points, 8 steps) on 16 vCPUs, summing to 45 min.", "r²SCAN single point, 4 runs (8 atoms): from 9 s (1,620 k-points) to 76 s (1,872 k-points) on 4 vCPUs (AMD EPYC), summing to 2.4 min.", "r²SCAN single point, 6 runs: from 61 s (16 atoms, 936 k-points) to 11 min (80 atoms, 36 k-points, cell with vacuum) on 16 vCPUs, summing to 30 min.", "Together these used 22 vCPU-hours.", "These runs were for 5 cuts of its faces together."]}}